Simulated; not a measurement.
{"formula": "BaBe(PO4)F", "space_group": "Cc", "property": "orbital make-up of the electronic states", "method": {"name": "r²SCAN, with Löwdin's projections of the states", "program": "our DFT code", "known_error": "In our tests on 61 crystals, our DFT code and VASP agreed within 0.05 eV on a centre and 1 point on a share nine times in ten, but another choice of orbitals often changes a share by 10 to 60% of itself, and typically moves a centre by 0.1 eV, or by 0.3 for an early metal's d and 0.7 for a metal's p."}, "notes": ["Our DFT code projects the states on free atoms' orbitals, made orthogonal by Löwdin's method, and our own script averages over energy, so counts and shares are approximate.", "A shell's centre is the mean energy of the middle 80% of its filled states, over all its element's atoms, and its marks are the means around their 10% and 90% points. Its count includes its share of the bonds, so a formally empty shell has one too.", "What a shell has below the lowest energy that is counted, as in the 2s bands of N, O and F, is left out, so its count can be short.", "Energies are from the valence-band top, and states are counted down to −12 eV, or −17 for Ba 5p. A shell may have gaps between its marks, so its centre is a mean and needn't be a level. Weight in a distant band can pull a mark far out, and the centre too.", "The shares of the highest filled and the lowest empty state are means over any states that are degenerate with them. Those within 0.3 eV can differ, since a flatter band nearby can outweigh that state.", "The empty d shell of Ba is projected on for the shares, and not for the counts.", "The d shell of Ba is wide enough to take in part of the neighbours' states, so its weight in the filled states can be too high.", "These states are calculated without spin–orbit coupling, which would split Ba 5p.", "The remaining notes are on the crystal's structure and ground state.", "The gap in r²SCAN is typically 20 to 30% too narrow, by our tests."], "caution": "Some of these results are doubtful; see the notes after them.", "values": {"filled_shells": {"Ba 5p": {"electrons_per_atom": 5.9, "centre_eV": -9.87, "lower_mark_eV": -10.0, "upper_mark_eV": -8.9}, "P 3p": {"electrons_per_atom": 1.1, "centre_eV": -4.73, "lower_mark_eV": -6.0, "upper_mark_eV": -2.4}, "O 2p": {"electrons_per_atom": 5.1, "centre_eV": -2.37, "lower_mark_eV": -6.0, "upper_mark_eV": -0.2}, "F 2p": {"electrons_per_atom": 5.7, "centre_eV": -2.81, "lower_mark_eV": -4.1, "upper_mark_eV": -1.5}}, "shares_within_0.3_eV_of_the_valence_band_top_percent": {"O 2p": 94, "Ba 5d": 2, "F 2p": 1, "the rest": 2}, "shares_within_0.3_eV_of_the_conduction_band_bottom_percent": {"Ba 5d": 8, "O 2p": 3, "F 2p": 1, "the rest": 88}, "shares_of_the_highest_filled_state_percent": {"O 2p": 96, "F 2p": 1, "Ba 5d": 1, "the rest": 2}, "shares_of_the_lowest_empty_state_percent": {"Ba 5d": 5, "O 2p": 2, "the rest": 93}}, "structure": {"cell": {"a": 6.888, "b": 6.891, "c": 9.053, "beta": 111.98}, "sites": [["Ba", "4a", 0, 0.1255, 0], ["Be", "4a", 0.0933, 0.3831, 0.6643], ["P", "4a", 0.4303, 0.1362, 0.8349], ["O", "4a", 0.0075, 0.4354, 0.8029], ["O", "4a", 0.0871, 0.2067, 0.3406], ["O", "4a", 0.2148, 0.1767, 0.7023], ["O", "4a", 0.3985, 0.1256, 0.9951], ["F", "4a", 0.2468, 0.4558, 0.153]], "relaxed_in": "r²SCAN", "starting_structure": "a measured one from the Crystallography Open Database"}, "ground_state": {"method": "r²SCAN", "program": "our DFT code", "energy_above_hull_meV_per_atom": 0, "magnetic_order": "none"}, "notes_on_the_results": {"notes": ["The highest energy at which Ba 5p holds most of the states is −9.74 eV, and the next band begins 1.70 eV above that.", "The rest of the states lies in shells that aren't named, such as most elements' outer s, or in no orbital, as between the atoms. At the conduction-band bottom it is so large that the named shells are a poor description. Most metals' empty p shells aren't projected on, so their neighbours' counts and shares take in part of that weight.", "The remaining notes are on the crystal's structure and ground state.", "The crystal's relaxation began in space group P1 with 16 atoms in the primitive cell, and ended within 0.03 Å of the higher symmetry of space group Cc."]}, "run_times": {"this_property": ["Our DFT code, r²SCAN single point with density of states, 2 runs (16 atoms, 108 k-points, 1,008-point k-mesh for the density of states): 50 to 70 s each on 16 vCPUs (AMD EPYC).", "Of these, the runs added for the analysis of the shells (methods run: r²SCAN) used 13 vCPU-minutes.", "Of these, the runs added for the analysis of the band edges (methods run: r²SCAN) used 19 vCPU-minutes.", "A calculation may also rest on runs that weren't added for it."]}}